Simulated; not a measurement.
{"formula": "ScZr5Zn4", "space_group": "P4/mmm", "property": "magnetic ground state among collinear orders", "method": {"name": "r²SCAN", "program": "dft", "known_error": "On metals with no moment on V to Ni or in an f shell in our tests, it told rightly whether a magnet has a net moment or is an antiferromagnet in 4 of 7, gave moments to 7 of 18 that have no magnetic order, and made weak magnets' moments several times too large. Its competing phases and elements may have used any of our builds. Put on one zero, their energies agreed within 0.13 meV per atom in nine of ten, but about one magnetic run in fifty ended in another state."}, "notes": ["The moments are spins alone, and a site's is that within a sphere whose radius is about 0.4 of its atom's shortest bond.", "A label such as Zr2 counts that element's sites, in the structure's order.", "The polarisation is averaged over about 0.1 eV."], "caution": "Some of these results are doubtful; see the notes after them.", "values": {"magnetic_order": "ferromagnetic", "kind_of_order_is_decided_in_this_method": false, "net_moment_μB_per_formula_unit": 0.81, "magnetisation_T": 0.049, "site_moments_μB": {"Sc": 0.2, "Zr2": 0.14}, "spin_polarisation_at_fermi_level_percent": 8, "list_of_orders": [{"order": "parallel spins", "energy_meV_per_magnetic_atom": 0}, {"order": "spins opposed in none of the Sc–Sc pairs at 3.30 Å and all of the Zr2–Zr2 pairs at 13.48 Å", "energy_meV_per_magnetic_atom": 0.3}, {"order": "spins opposed in 1/4 of the Sc–Sc pairs at 3.30 Å and none of the Zr2–Zr2 pairs at 13.48 Å", "energy_meV_per_magnetic_atom": 4.8}]}, "structure": {"cell": {"a": 3.305, "c": 17.874}, "sites": [["Sc", "1a", 0, 0, 0], ["Zr", "1d", 0.5, 0.5, 0.5], ["Zr", "2h", 0.5, 0.5, 0.1229], ["Zr", "2h", 0.5, 0.5, 0.3127], ["Zn", "2g", 0, 0, 0.2183], ["Zn", "2g", 0, 0, 0.4065]], "relaxed_in": "r²SCAN", "starting_structure": "a calculated one from the Alexandria database"}, "ground_state": {"method": "r²SCAN", "program": "dft", "energy_above_hull_meV_per_atom": 47}, "notes_on_the_results": {"notes": ["By their coarse meshes of k-points, the list's energies can be several meV off.", "The magnetic order is undecided, since the lowest states are too close to rank with confidence. One of them has opposed spins and no net moment, and the values are for another. DFT often gives a metal weak moments that the real one lacks, so this one's may not be real.", "This is the lowest state found from eight collinear starts. The list's distances and energies, per magnetic atom, are from rougher runs with fewer k-points, on the structure relaxed from parallel spins. With the full k-points, and relaxed only where that promised a gain, the best other state lies 0.1 meV per magnetic atom higher. The list leaves out the state without moments, which lies at +7.1. The atoms that count as magnetic here are all of the Sc and 2/5 of the Zr."]}}